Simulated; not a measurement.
{"formula": "C4H14CdCl4N2", "space_group": "P2_1/c", "property": "Bader charges", "method": {"name": "r²SCAN+rVV10, with Bader's analysis of the density", "program": "our DFT code", "known_error": "In our tests on over 100 crystals, our DFT code's and VASP's mean charges of an element differed by 0.01 e in the median, and by about 0.3 e at most, in perchlorates, where our DFT code's match a calculation with all the electrons."}, "notes": ["Sites are numbered by element in the order of the structure's list, and are given only where an element's atoms differ by 0.05 e or more.", "A Bader charge is not an oxidation state: in a salt it's usually smaller, and in an alloy it also counts how the atoms share the space.", "Our own script averages the atoms' charges, and gives any maximum of the density on a bond between two like atoms of a non-metal or metalloid to those atoms.", "The remaining notes are on the crystal's structure and ground state.", "The gap in r²SCAN+rVV10 is typically 20 to 30% too narrow, by our tests."], "values": {"mean_charges_e": {"N": -1.12, "H": 0.23, "Cd": 1.21, "C": 0.15, "Cl": -0.7}, "charges_of_unlike_sites_e": {"H1": 0.47, "H2": 0.47, "H3": 0.49, "H4": 0.08, "H5": 0.07, "H6": 0.02, "H7": 0.03, "C1": 0.28, "C2": 0.02}, "mean_basin_volumes_Å3": {"N": 12.7, "H": 4.7, "Cd": 15.9, "C": 8.1, "Cl": 30.7}}, "structure": {"cell": {"a": 9.315, "b": 7.538, "c": 7.639, "beta": 102.44}, "sites": [["N", "4e", 0.2275, 0.0337, 0.567], ["H", "4e", 0.1587, 0.4626, 0.1552], ["H", "4e", 0.1696, -0.0228, 0.4502], ["H", "4e", 0.2512, 0.165, 0.5439], ["H", "4e", 0.3197, 0.7051, 0.168], ["H", "4e", 0.4135, 0.5145, 0.2701], ["H", "4e", 0.4041, 0.6405, 0.8864], ["H", "4e", 0.4532, 0.1864, 0.4281], ["Cd", "2a", 0, 0, 0], ["C", "4e", 0.3608, 0.5746, 0.1426], ["C", "4e", 0.4637, 0.5877, 0.0149], ["Cl", "4e", 0.0361, 0.7384, 0.7678], ["Cl", "4e", 0.2735, 0.0519, 0.0604]], "relaxed_in": "r²SCAN+rVV10", "starting_structure": "a measured one from the Crystallography Open Database"}, "ground_state": {"method": "r²SCAN+rVV10", "program": "our DFT code", "energy_above_hull_meV_per_atom": 48, "magnetic_order": "none"}, "run_times": {"this_property": ["Our DFT code, r²SCAN+rVV10 single point with Bader charges (50 atoms, 80 k-points): 25 s on 16 vCPUs (AMD EPYC)."]}}